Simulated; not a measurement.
{"property": "core-level binding energies and their shifts (XPS)", "surface": "hydroxylated monoclinic ZrO₂(-111), with 2.3 terminal OH, 2.3 bridging OH and 2.3 H₂O per nm²", "species": "The face's own top atoms, with nothing added.", "structure_from": "r²SCAN+rVV10 in our DFT code relaxed it.", "series": ["Core levels of monoclinic ZrO₂(-111), changing how the surface is ended"], "slab": "The slab was cut from the bulk crystal, with 3 trilayers, of which the lowest is held. Water was partly split on it, at places that were sought with the learned potential PET-MAD and ranked in r²SCAN+rVV10. Its back has the same ending, which is held too. Here its cell has 24 H, 84 O and 36 Zr in all, on 1.33 nm².", "definition": "A binding energy is the energy that takes one electron out of that atom's core shell, with the other electrons relaxed and the nuclei held, as in the main line of an X-ray photoelectron spectrum (XPS). It counts from the clean face's vacuum level, with the substrate's own lines held where they are on the clean face, as spectra are aligned in practice. A measured spectrum counts from the sample's Fermi level, and so lies several eV lower, so it's the distances between the lines here, the substrate's included, that compare with one. A shift is this line less the other, so that a positive one is a higher binding energy. Its initial-state part is the change in the depth of the shell's Kohn–Sham level without a hole, and its final-state part is the rest, which is negative where the hole is better screened. Satellites, multiplets and vibrations are left out.", "method": "Plane-wave PAW DFT in VASP 6.6.1, in r²SCAN, HSE06 and PBEsol, all on that one structure, with a cutoff of 450 eV, real-space projectors, Gaussian smearing of 0.05 eV, the Γ point, and the Coulomb kernel cut off across the vacuum. The PAW files are H, O and Zr_sv. Each energy is the difference of two self-consistent total energies, with and without the hole (ΔSCF). The hole is spherical and has no spin, and the rest of the core is frozen. The runs have no spin. The electron leaves the slab. Our own classical correction turns the thin slab, with a hole in every cell, into a thick solid with one hole. It treats the hole as a charge in a layered dielectric (after Komsa and Pasquarello, Phys. Rev. Lett. 110, 095505, 2013), whose permittivity is the slab's own answer to a field in r²SCAN. With a hole the bands' fillings are held, with few or no empty bands, so VASP's warnings of too few bands and of their order are expected. The energy is minimised until a step gains under 3 meV, or for at most 16 steps (twice, if those still gain over 30), in PBEsol from the ground state's orbitals, and then in each other functional from the last one's. That aims at the state which grows out of the ground state, though where the hole pulls an empty level down, electrons can drift into it. Charges are Bader's, from critic2, and count the hole's own. They're only a rough guide to a shift, since a hole makes its atom's basin swell, and the border between two atoms of one element moves easily. A bond here is a distance within about 0.4 Å of the sum of two covalent radii.", "scale": "The calculation gives only differences, so each functional is made to match one measured line of each element, which no shift depends on: O 1s at 539.9 eV in H2O gas (as given by Ozaki et al., 2016); Zr 3d5/2 at 178.8 eV from the Fermi level in zirconium (as given by the X-Ray Data Booklet), with HSE06 made to match r²SCAN on ZrCl4 gas instead. ", "known_errors": "Our lab check was on OH, water and small molecules on oxides, half of them on TiO₂. r²SCAN missed 14 measured shifts between two lines of one element in one sample by 0.30 eV on average, or 11% of their mean size (HSE06 by 0.31 eV and PBEsol by 0.29 eV), and by 1.1 at most, and had the right sign in 14 of the 14 of 0.2 eV or more. It missed 4 distances between lines of unlike elements by 0.34 eV on average, or 0.16% (HSE06 by 0.26 eV and PBEsol by 0.53 eV), and by 0.5 at most. That met our own marks. It had no case like this one, with such a species on this sort of substrate, so these values' errors may be larger. A transition metal's own line in a compound is less sure: r²SCAN missed 6 measured shifts of Ti, Cr, Fe and Co between gases by 0.45 eV on average, or 18% (HSE06 by 0.30 eV). The scale of Zr is set in a metallic crystal, and carries over to other materials less well. On such scales r²SCAN's binding energies of gases were off from measurements by -0.1 to +0.1 eV for Sn, -1.2 to -0.3 eV for Ti, -1.1 to -0.3 eV for Cr, +0.3 to +0.4 eV for Fe and +0.2 to +0.9 eV for Co (at most 0.3%), and no other element was tested. A distance between such a line and another element's has that error too, and shifts between like compounds should be surer. On the molecules by which we chose the PAW files, r²SCAN's shifts differed on average from those of all-electron PySCF, whose whole core relaxes, by 0.03 eV for O (2%; 8 molecules; 0.05 eV in the final-state part alone) and 0.05 eV for Zr (2%; 4 molecules; 0.05 eV in the final-state part alone). In tests on a few insulators and semiconductors, a line moved by 0.03 eV on average and 0.16 at most with the holes twice as far apart, at the same coverage (21 holes, in PBEsol); by 0.03 eV on average and 0.10 at most with a thicker slab (9 holes, in PBEsol); by 0.01 eV on average and 0.08 at most with a finer k-mesh (15 holes, in PBEsol); by 0.03 eV on average and 0.13 at most with a cutoff of 600 eV and exact projectors (9 holes, in r²SCAN). Between our thin slabs of one compound, the distance of the substrate's own lines from each other varies by up to about 0.4 eV (0.7 in SrTiO₃). A line also depends on its structure: bonds 0.02 Å shorter moved one molecule's Hf 4f by 0.22 eV.", "substrate": {"about": "Its own lines are of a hole on one atom near the clean slab's middle, which is only 5 Å under its outermost atoms, moved by their initial-state shifts to the mean of that element's atoms there.", "binding_energy_eV": {"Zr 3d5/2": {"r²SCAN": 186.2, "HSE06": 186.24, "PBEsol": 185.86}, "O 1s": {"r²SCAN": 534.5, "HSE06": 534.5, "PBEsol": 534.66}}, "standard_deviation_of_those_atoms'_levels_in_r²SCAN_eV": {"Zr": 0.04, "O": 0.23}, "electronic_permittivity_in_the_slab's_middle_in_r²SCAN": 4.8}, "lines": [{"line": "O 1s", "atom": "O1", "which_is": "O bonded to 2 H and Zr", "atoms_like_it_with_itself": 3, "bond_lengths_ang": {"H": [0.97, 1.01], "Zr": [2.32]}, "hydrogen_bonds": ["donated to O, 1.65 Å from the H"], "height_over_the_clean_face's_outermost_heavy_atom_ang": 0.0, "binding_energy_eV": {"r²SCAN": 537.91, "HSE06": 537.94, "PBEsol": 537.82}, "shifts": [{"from": "the substrate's own line", "eV": {"r²SCAN": 3.41, "HSE06": 3.44, "PBEsol": 3.16}, "initial-state_part_in_r²SCAN_eV": 1.3, "final-state_part_in_r²SCAN_eV": 2.11}], "in_r²SCAN": {"bader_charge_without_and_with_the_hole_e": [-1.33, -0.89], "correction_for_the_hole's_images_already_included_eV": 2.51}}, {"line": "Zr 3d5/2", "atom": "Zr2", "which_is": "Zr bonded to 6 O", "atoms_like_it_with_itself": 3, "bond_lengths_ang": {"O": [2.0, 2.06, 2.13, 2.18, 2.18, 2.19]}, "height_over_the_clean_face's_outermost_heavy_atom_ang": -2.1, "binding_energy_eV": {"r²SCAN": 186.43, "HSE06": 186.49, "PBEsol": 186.08}, "shifts": [{"from": "the substrate's own line", "eV": {"r²SCAN": 0.22, "HSE06": 0.25, "PBEsol": 0.22}, "initial-state_part_in_r²SCAN_eV": 0.1, "final-state_part_in_r²SCAN_eV": 0.12}], "in_r²SCAN": {"bader_charge_without_and_with_the_hole_e": [2.65, 2.7], "correction_for_the_hole's_images_already_included_eV": 2.24}}, {"line": "O 1s", "atom": "O3", "which_is": "O bonded to H and Zr", "atoms_like_it_with_itself": 3, "bond_lengths_ang": {"H": [0.96], "Zr": [2.11]}, "hydrogen_bonds": ["accepted from O, 2.14 Å from the H", "accepted from O, 1.65 Å from the H"], "height_over_the_clean_face's_outermost_heavy_atom_ang": -0.3, "binding_energy_eV": {"r²SCAN": 535.85, "HSE06": 535.82, "PBEsol": 535.91}, "shifts": [{"from": "the substrate's own line", "eV": {"r²SCAN": 1.34, "HSE06": 1.32, "PBEsol": 1.25}, "initial-state_part_in_r²SCAN_eV": 0.08, "final-state_part_in_r²SCAN_eV": 1.26}], "in_r²SCAN": {"bader_charge_without_and_with_the_hole_e": [-1.3, -0.79], "correction_for_the_hole's_images_already_included_eV": 2.46}}, {"line": "O 1s", "atom": "O4", "which_is": "O bonded to H and 2 Zr", "atoms_like_it_with_itself": 3, "bond_lengths_ang": {"H": [0.97], "Zr": [2.18, 2.23]}, "hydrogen_bonds": ["donated to O, 2.14 Å from the H"], "height_over_the_clean_face's_outermost_heavy_atom_ang": -1.0, "binding_energy_eV": {"r²SCAN": 536.1, "HSE06": 536.12, "PBEsol": 536.1}, "shifts": [{"from": "the substrate's own line", "eV": {"r²SCAN": 1.59, "HSE06": 1.62, "PBEsol": 1.45}, "initial-state_part_in_r²SCAN_eV": 0.49, "final-state_part_in_r²SCAN_eV": 1.1}], "in_r²SCAN": {"bader_charge_without_and_with_the_hole_e": [-1.38, -0.84], "correction_for_the_hole's_images_already_included_eV": 2.35}}, {"line": "Zr 3d5/2", "atom": "Zr5", "which_is": "Zr bonded to 7 O", "atoms_like_it_with_itself": 9, "bond_lengths_ang": {"O": "2.03 to 2.25"}, "height_over_the_clean_face's_outermost_heavy_atom_ang": -2.7, "binding_energy_eV": {"r²SCAN": 186.35, "HSE06": 186.39, "PBEsol": 186.0}, "shifts": [{"from": "the substrate's own line", "eV": {"r²SCAN": 0.14, "HSE06": 0.15, "PBEsol": 0.14}, "initial-state_part_in_r²SCAN_eV": 0.05, "final-state_part_in_r²SCAN_eV": 0.09}], "in_r²SCAN": {"bader_charge_without_and_with_the_hole_e": [2.65, 2.7], "range_of_the_like_atoms'_initial-state_shifts_from_this_one_eV": [-0.15, 0.06], "correction_for_the_hole's_images_already_included_eV": 2.22}}, {"line": "O 1s", "atom": "O6", "which_is": "O bonded to 3 Zr", "atoms_like_it_with_itself": 6, "bond_lengths_ang": {"Zr": [2.17, 2.19, 2.19]}, "height_over_the_clean_face's_outermost_heavy_atom_ang": -1.7, "binding_energy_eV": {"r²SCAN": 534.25, "HSE06": 534.25, "PBEsol": 534.41}, "shifts": [{"from": "the substrate's own line", "eV": {"r²SCAN": -0.26, "HSE06": -0.25, "PBEsol": -0.24}, "initial-state_part_in_r²SCAN_eV": -0.34, "final-state_part_in_r²SCAN_eV": 0.08}], "in_r²SCAN": {"bader_charge_without_and_with_the_hole_e": [-1.34, -0.82], "range_of_the_like_atoms'_initial-state_shifts_from_this_one_eV": [0.0, 0.27], "correction_for_the_hole's_images_already_included_eV": 2.28}}, {"line": "O 1s", "atom": "O7", "which_is": "O bonded to 4 Zr", "atoms_like_it_with_itself": 6, "bond_lengths_ang": {"Zr": [2.13, 2.18, 2.19, 2.22]}, "height_over_the_clean_face's_outermost_heavy_atom_ang": -3.2, "binding_energy_eV": {"r²SCAN": 534.93, "HSE06": 534.99, "PBEsol": 535.09}, "shifts": [{"from": "the substrate's own line", "eV": {"r²SCAN": 0.43, "HSE06": 0.49, "PBEsol": 0.43}, "initial-state_part_in_r²SCAN_eV": 0.23, "final-state_part_in_r²SCAN_eV": 0.2}], "in_r²SCAN": {"bader_charge_without_and_with_the_hole_e": [-1.35, -0.84], "correction_for_the_hole's_images_already_included_eV": 2.2}}, {"line": "O 1s", "atom": "O8", "which_is": "O bonded to 3 Zr", "atoms_like_it_with_itself": 6, "bond_lengths_ang": {"Zr": [2.06, 2.08, 2.16]}, "height_over_the_clean_face's_outermost_heavy_atom_ang": -2.3, "binding_energy_eV": {"r²SCAN": 534.16, "HSE06": 534.16, "PBEsol": 534.34}, "shifts": [{"from": "the substrate's own line", "eV": {"r²SCAN": -0.35, "HSE06": -0.35, "PBEsol": -0.32}, "initial-state_part_in_r²SCAN_eV": -0.54, "final-state_part_in_r²SCAN_eV": 0.19}], "in_r²SCAN": {"bader_charge_without_and_with_the_hole_e": [-1.29, -0.8], "range_of_the_like_atoms'_initial-state_shifts_from_this_one_eV": [0.0, 0.3], "correction_for_the_hole's_images_already_included_eV": 2.25}}], "agreement_of_the_functionals": {"shifts_whose_sign_they_agree_on": 8, "shifts_whose_sign_they_disagree_on": 0, "their_mean_span": "0.09 eV, or 9% of the shifts' mean size"}, "structure": {"about": "In Å, with z along the outward normal. The atoms with lines are numbered, and the slab's nearest atoms follow.", "cell_ang": [[11.97, 0.0, 0.0], [-4.981, 11.115, 0.0], [0.0, 0.0, 22.0]], "atoms": ["O1 0.00 0.00 0.00", "Zr2 -7.16 -7.12 -2.08", "O3 -9.87 -1.56 -0.32", "O4 0.84 -4.27 -0.97", "Zr5 -10.03 -5.25 -2.65", "O6 -7.47 -1.62 -1.69", "O7 -2.63 -3.39 -3.24", "O8 -5.87 -5.53 -2.29", "H -9.08 -1.57 0.23", "H 1.35 -3.56 -0.55", "H 0.36 0.89 0.11", "H 0.80 -0.61 0.03", "O -6.14 -8.01 -3.55", "O -11.29 -6.81 -2.30", "Zr -3.87 -4.98 -2.38", "O -8.27 -5.31 -1.55", "Zr -9.52 -1.27 -2.38", "O -8.94 -7.10 -3.24", "Zr -0.84 -3.42 -2.08", "O -9.75 -5.14 -4.80", "Zr -7.02 -3.70 -2.21", "Zr -6.49 0.29 -2.08", "Zr -2.95 -3.44 -5.40", "O -11.79 -4.30 -3.55", "O -8.14 -9.03 -1.69", "O -5.48 -7.97 -0.97", "Zr -3.72 -1.54 -2.65", "O -9.07 -3.25 -3.01", "Zr -0.70 0.01 -2.21", "O -4.97 -3.11 -2.30", "O -1.95 -1.61 -1.55", "O 0.45 -1.83 -2.29"]}, "run_times": ["the ground state of a slab in VASP, in PBEsol and then r²SCAN and then HSE06, with its answer to a field (144 atoms): 3,653 s on 16 vCPUs (Intel Xeon).", "a core hole of a slab in VASP, in PBEsol and then r²SCAN and then HSE06, 10 runs (144 atoms): 1,627 to 2,397 s each on 16 vCPUs (AMD EPYC, Intel Xeon)."]}